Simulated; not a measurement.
{"formula": "Rh5Ga2As", "space_group": "Pbam", "property": "orbital make-up of the electronic states", "method": {"name": "r²SCAN, with Löwdin's projections of the states", "program": "our DFT code", "known_error": "In our tests on 61 crystals, our DFT code and VASP agreed within 0.05 eV on a centre and 1 point on a share nine times in ten, but another choice of orbitals often changes a share by 10 to 60% of itself, and typically moves a centre by 0.1 eV, or by 0.3 for an early metal's d and 0.7 for a metal's p."}, "notes": ["Our DFT code projects the states on free atoms' orbitals, made orthogonal by Löwdin's method, and our own script averages over energy, so counts and shares are approximate.", "A shell's centre is the mean energy of the middle 80% of its filled states, over all its element's atoms, and its marks are the means around their 10% and 90% points. Its count includes its share of the bonds, so a formally empty shell has one too.", "Energies are from the Fermi level, and states are counted down to −12 eV, or −17 for Ga 4s, Ga 4p, As 4s and As 4p. A shell may have gaps between its marks, so its centre is a mean and needn't be a level. Weight in a distant band can pull a mark far out, and the centre too.", "Densities of states are of both spins, and are converged to about 5%, except beside narrow peaks and in dips. Those at the Fermi level are averaged over about 0.1 eV, so beside a steep edge they take in its tail.", "The rest of the states lies in shells that aren't named, such as most elements' outer s, or in no orbital, as between the atoms. Most metals' empty p shells aren't projected on, so their neighbours' counts and shares take in part of that weight."], "values": {"filled_shells": {"Rh 4d": {"electrons_per_atom": 8.3, "centre_eV": -2.69, "lower_mark_eV": -5.2, "upper_mark_eV": -0.9}, "Ga 4s": {"electrons_per_atom": 1.1, "centre_eV": -7.51, "lower_mark_eV": -9.0, "upper_mark_eV": -3.1}, "Ga 4p": {"electrons_per_atom": 2.0, "centre_eV": -4.09, "lower_mark_eV": -7.2, "upper_mark_eV": -1.6}, "As 4s": {"electrons_per_atom": 1.5, "centre_eV": -12.78, "lower_mark_eV": -13.3, "upper_mark_eV": -7.5}, "As 4p": {"electrons_per_atom": 3.2, "centre_eV": -5.41, "lower_mark_eV": -7.2, "upper_mark_eV": -2.0}}, "states_at_the_fermi_level_per_eV_per_atom": 0.67, "mean_states_per_eV_per_atom_in_ranges_from_the_fermi_level": {"−1.5 to 0 eV": 0.98, "−0.3 to 0 eV": 0.54, "0 to 0.3 eV": 0.53, "0 to 1.5 eV": 0.42}, "shares_at_the_fermi_level_percent": {"Rh 4d": 91, "As 4p": 3, "Ga 4p": 3, "Ga 4s": 1, "As 4s": 1, "the rest": 2}, "states_at_the_fermi_level_per_eV_per_atom_of_its_element": {"Rh 4d": 0.97, "Ga 4s": 0.02, "Ga 4p": 0.069, "As 4s": 0.027, "As 4p": 0.15}}, "structure": {"cell": {"a": 5.455, "b": 10.184, "c": 4.015}, "sites": [["Rh", "2a", 0, 0, 0], ["Rh", "4g", 0.1374, 0.2761, 0], ["Rh", "4h", 0.1673, 0.6033, 0.5], ["Ga", "4h", 0.1122, 0.8501, 0.5], ["As", "2c", 0, 0.5, 0]], "relaxed_in": "r²SCAN", "starting_structure": "a calculated one from the Materials Project"}, "ground_state": {"method": "r²SCAN", "program": "our DFT code", "energy_above_hull_meV_per_atom": 12, "magnetic_order": "none"}, "notes_on_the_results": {"notes": ["Within 1.5 eV of the Fermi level the density of states, per eV and atom and averaged over about 0.1 eV, is highest (1.61) at −1.25 eV. Within 1.5 eV of the Fermi level it is lowest (0.19) at +0.70 eV."]}, "run_times": {"this_property": ["Our DFT code, r²SCAN single point with density of states (16 atoms, 252 k-points, 1,344-point k-mesh for the density of states): 40 s on 16 vCPUs (AMD EPYC)."]}}